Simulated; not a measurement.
{"formula": "Co2TiGe", "space_group": "Fm-3m", "property": "Bader charges", "method": {"name": "r²SCAN, with Bader's analysis of the density", "program": "our DFT code", "known_error": "In our tests on over 100 crystals, our DFT code's and VASP's mean charges of an element differed by 0.01 e in the median, and by about 0.3 e at most, in perchlorates, where our DFT code's match a calculation with all the electrons."}, "notes": ["A Bader charge is not an oxidation state: in a salt it's usually smaller, and in an alloy it also counts how the atoms share the space.", "Our own script averages the atoms' charges, and gives any maximum of the density on a bond between two like atoms of a non-metal or metalloid to those atoms.", "Electrons between the atoms, as in an electride, count as an atom's unless the density has a maximum there.", "The remaining notes are on the crystal's structure and ground state.", "r²SCAN can give a metal moments that are too large, or that the real one lacks, and can choose the wrong order."], "values": {"mean_charges_e": {"Co": -0.48, "Ti": 1.36, "Ge": -0.4}, "mean_basin_volumes_Å3": {"Co": 12.5, "Ti": 9.1, "Ge": 14.7}}, "structure": {"cell": {"a": 5.804}, "sites": [["Co", "8c", 0.25, 0.25, 0.25], ["Ti", "4a", 0, 0, 0], ["Ge", "4b", 0.5, 0.5, 0.5]], "relaxed_in": "r²SCAN", "starting_structure": "a calculated one from the Materials Project"}, "ground_state": {"method": "r²SCAN", "program": "our DFT code", "energy_above_hull_meV_per_atom": 0, "magnetic_order": "ferromagnetic"}, "run_times": {"this_property": ["Our DFT code, r²SCAN single point with Bader charges (4 atoms, 16×16×16 k-mesh, spin-polarised): 17 s on 4 vCPUs (AMD EPYC)."]}}